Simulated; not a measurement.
{"film": "amorphous SiBCN with 8% H", "guest": "Ni", "method": "Plane-wave PAW DFT in our DFT code, at Γ, in fixed periodic cells with one added atom of the guest. Many starts were proposed by a learned potential, and r²SCAN found every structure here, with a cutoff of 330 eV, coarse grids and a held total spin. Energies are single points at those structures, with a free spin and the program's search for lower electronic states, in r²SCAN, r²SCAN+rVV10 and PBEsol at 570 eV, and in HSE06 and DD-PBE0 at 510 eV. (The cutoffs are smooth, and the program's warnings quote their upper ends, 10% higher.) Another method may prefer another site, spin or path than r²SCAN's. DD-PBE0 is PBE0 with 1/ε∞ of exact exchange, here 0.27. A full shell with a wide gap was tested for a magnetic state only in r²SCAN. There is no spin–orbit coupling, and no thermal or zero-point term. A cell's highest filled and lowest empty Kohn–Sham levels are given where they lie at the guest, shifted for its images, which can put them outside the gap.", "cells": "The film is modelled by 5 periodic cells, with no surface, which were chosen from 12 for a low energy and a wide gap. Each was built from chosen groups, with no dangling bond, by Wooten, Winer and Weaire's bond switching on our own rough springs, at a chosen 2.3 g/cm³, so its chemistry is assumed, and a deposited film has more defects. The learned potential PET-MAD-S 1.6 then relaxed each, with or without a brief anneal, and kept whichever of 20 or more local disturbances lowered it, and r²SCAN+rVV10 relaxed it to zero stress. This record uses 3 of them. Once relaxed, the first has a threefold Si, a twofold B and two threefold C, and the second a twofold N.", "check_against_measurements": "We found no measured energy of solution or charge level to check these against. Ten ions' bonds in silica, two silicate glasses and As₂Se₃ were a mean of 3.7% from those in X-ray absorption, and mostly too long, which missed our mark of 3%. The measured ions have compensating charges nearby, which these lack, and six are in a glass of another composition.", "known_errors": "Cells scatter by a median 0.14 eV, and in 10 trials another seed's first search moved the stablest energy by a mean of 0.15 eV (each about 6% of a typical one), and at worst by 0.65 eV. In cells four times as large, 9 energies at charge +1 moved by a mean of 0.02 eV (about 1%), 16 at +2 by 0.10 eV (2%), and 10 at higher charges by 0.25 eV (5%), and at worst by 0.53 eV. About a tenth of charged sites have a potential that is centred away from the guest, and can be further off. VASP's r²SCAN, at the same structures, differed from 21 energies of solution by a mean of 0.04 eV (1.5%). A search twice as hard found a site over 0.1 eV lower for 16 of 81 charges, and ended that much higher for 3. Real films have rarer and deeper sites, and other defects, than a few small cells do, and their density may differ.", "film_alone": {"atoms_in_a_cell": {"Si": 28, "B": 24, "N": 54, "C": 8, "H": 10}, "density_g_per_cm3": 2.4, "r²SCAN_permittivity_at_Γ_as_a_median_of_three_cells": {"static": 6.78, "optical": 3.76}, "gap_at_Γ_eV": {"r²SCAN": 2.57, "r²SCAN+rVV10": 2.55, "PBEsol": 2.1, "HSE06": 3.32, "DD-PBE0": 4.23}, "flaws_summed_over_these_cells": {"Si with 3 bonds": 1, "Si with 5 bonds": 1, "B with 2 bonds": 1, "N with 4 bonds": 4, "C with 3 bonds": 2, "N with 2 bonds": 1, "B with 4 bonds": 2}}, "definitions": "An energy of solution is that of moving one atom from its own crystal (ferromagnetic fcc Ni, relaxed in each semilocal method on a dense mesh), or from the vacuum, to the lowest site found in a cell. Any electrons go to or from the middle of that method's gap. A real contact sets another Fermi level, and each eV higher adds the charge × 1 eV, so a negative energy needn't mean that the metal dissolves. A charge is the whole cell's, and needn't be the guest's oxidation state. Its images are corrected by Kumagai and Oba's scheme. Charges from −1 to +3 were tried. A learned potential relaxed over 100 starts in a cell, in its voids and its bonds, and at each charge r²SCAN relaxed the lowest few and some others. In cell 1 r²SCAN also started from low sites found there for Pt. The guest replaces no atom, so a slow reaction with the film could end lower. A charge has values only if r²SCAN leaves no loose electron, hole or spin in the film in at least half of the cells, though the film's own bonds may take up or give a pair of electrons. A level under 0 or over the gap lies in a band. Two of the film's atoms count as bonded up to 0.33 Å over their covalent radii's sum, unless both are Si, Ge, B or P and they share two or more N, O or C neighbours. A bond is listed as broken or made only if their distance also changes by over 0.5 Å, and a metal's contacts with metals, Si or Ge aren't listed.", "stablest_charge_at_mid-gap": {"r²SCAN": "−1", "PBEsol": "0", "HSE06": "+1", "DD-PBE0": "+1"}, "its_mean_energy_of_solution_eV": {"from_the_free_atom": {"r²SCAN": -4.36, "r²SCAN+rVV10": -4.65, "PBEsol": -5.21, "HSE06": -3.43, "DD-PBE0": -3.42}}, "references'_moments_μB": {"the_free_atom": 2.0, "an_atom_of_its_crystal": {"r²SCAN": 0.7, "r²SCAN+rVV10": 0.7, "PBEsol": 0.6}}, "mean_charge_levels_over_the_valence_edge_eV": {"r²SCAN": {"+2/+1": 0.74}, "r²SCAN+rVV10": {"+2/+1": 0.73, "0/−1": 1.2}, "PBEsol": {"+2/+1": 0.58, "+1/0": 0.71, "0/−1": 1.24}, "HSE06": {"+1/−1": 1.72}, "DD-PBE0": {"+2/+1": 1.67, "+1/−1": 2.2}}, "methods_agree_on": {"the_stablest_charge": false, "the_sign_from_its_crystal": true, "the_sign_from_the_free_atom": true}, "by_charge": {"−1": {"mean_from_its_crystal_eV": {"PBEsol": 0.44}, "mean_from_the_free_atom_eV": {"r²SCAN": -4.36, "r²SCAN+rVV10": -4.65, "PBEsol": -5.02, "HSE06": -3.31, "DD-PBE0": -3.25}, "r²SCAN_lowest_sites": {"cell 1": {"from_its_crystal_eV": 0.06, "the_same_in_VASP_6.6.1_eV": 0.08, "charge_correction_in_that_eV": 0.26, "film's_bonds_changed": {"broken": {"Si–N": 1, "Si–C": 1, "B–C": 1}, "made": {"Si–C": 1, "B–N": 1}}, "neighbours_Å": "N 1.92, C 2.03, Si 2.20, N 2.21, Si 2.22", "guest's_Bader_charge_e": 0.0, "cell's_moment_μB": 1.0, "guest's_Hirshfeld_moment_μB": 0.61, "highest_filled_level": {"over_the_film's_valence_edge_eV": 1.42, "share_on_the_guest": 0.28}, "lowest_empty_level": {"over_the_film's_valence_edge_eV": 2.45, "share_on_the_guest": 0.46}, "atoms_within_3.6_Å_of_the_guest_xyz": "N 0.20 -1.20 -1.49; C -1.72 0.51 0.95; Si 0.81 1.37 -1.51; N 0.93 -1.55 1.28; Si 1.32 1.56 0.87; B -2.16 -0.97 0.94; Si -0.87 -2.44 -1.11; N -2.22 -1.80 -0.32; B 1.43 -0.77 2.39; B 1.41 -1.76 -1.86; B -0.08 -2.59 1.45; Si -2.64 1.35 -0.54; N 2.23 0.40 2.04; N 1.93 2.30 -0.62; B 1.99 -2.32 0.53; N 0.18 2.88 1.38; N 2.35 -2.33 -0.87; N -0.30 -3.41 0.28; N 1.68 0.82 -2.89; H 3.43 0.06 -0.45; N -0.31 2.03 -2.79"}, "cell 2": {"from_its_crystal_eV": -0.53, "charge_correction_in_that_eV": 0.17, "film's_bonds_changed": {"broken": {"Si–N": 2, "B–N": 1}, "made": {"Si–N": 1, "Si–B": 1}}, "neighbours_Å": "N 1.95, N 1.98, N 2.18", "guest's_Bader_charge_e": 0.7, "cell's_moment_μB": 1.0, "guest's_Hirshfeld_moment_μB": 0.9, "highest_filled_level": {"over_the_film's_valence_edge_eV": 1.43}, "lowest_empty_level": {"over_the_film's_valence_edge_eV": 2.84, "share_on_the_guest": 0.75}, "atoms_within_3.6_Å_of_the_guest_xyz": "N -0.78 -1.78 -0.08; N 0.33 1.41 -1.34; N 0.57 0.04 2.10; B 0.90 2.05 -0.21; H -1.31 1.63 -1.82; B 0.01 -2.79 -0.67; B -2.33 0.87 1.44; N -1.35 1.82 1.97; Si 1.37 0.79 -2.57; B 2.00 0.14 2.27; N 1.50 -2.58 -0.74; Si 0.83 -1.67 2.52; Si -1.99 -2.29 0.98; Si 2.81 1.52 0.20; N 0.96 -0.87 -2.96; N 0.35 3.22 0.61; H -0.02 -1.02 -3.17; Si -0.28 1.11 3.15; C -2.57 -0.73 2.15; N -2.29 1.60 -2.19; B -0.73 3.12 1.60"}, "cell 3": {"from_its_crystal_eV": 1.16, "charge_correction_in_that_eV": 0.19, "film's_bonds_changed": {"broken": {"Si–N": 2}, "made": {"Si–N": 1, "B–N": 1}}, "neighbours_Å": "N 1.94, N 2.06, Si 2.17, N 2.33, B 2.50, Si 2.57", "guest's_Bader_charge_e": 0.16, "cell's_moment_μB": 1.0, "guest's_Hirshfeld_moment_μB": 0.74, "highest_filled_level": {"over_the_film's_valence_edge_eV": 1.65, "share_on_the_guest": 0.38}}}}, "0": {"mean_from_its_crystal_eV": {"r²SCAN+rVV10": 0.27}, "mean_from_the_free_atom_eV": {"r²SCAN": -4.29, "r²SCAN+rVV10": -4.58, "PBEsol": -5.21, "HSE06": -3.35, "DD-PBE0": -3.29}, "r²SCAN_lowest_sites": {"cell 1": {"from_its_crystal_eV": -0.39, "the_same_in_VASP_6.6.1_eV": -0.36, "film's_bonds_changed": {"broken": {"Si–N": 1, "Si–C": 2, "B–C": 2}, "made": {"Si–C": 3, "Si–N": 1, "B–N": 2}}, "neighbours_Å": "N 2.09, C 2.11, C 2.15, B 2.15, B 2.25, Si 2.43", "guest's_Bader_charge_e": 0.35, "cell's_moment_μB": 0, "highest_filled_level": {"over_the_film's_valence_edge_eV": 0.53, "share_on_the_guest": 0.76}, "lowest_empty_level": {"over_the_film's_valence_edge_eV": 2.27, "share_on_the_guest": 0.39}}, "cell 2": {"film's_bonds_changed": {"broken": {"Si–N": 4, "B–C": 2, "B–N": 2}, "made": {"Si–N": 3, "B–N": 5}}, "neighbours_Å": "N 1.84, N 1.91, Si 2.13", "guest's_Bader_charge_e": 0.08, "cell's_moment_μB": 0, "lowest_empty_level": {"over_the_film's_valence_edge_eV": 2.31, "share_on_the_guest": 0.37}, "atoms_within_3.6_Å_of_the_guest_xyz": "N 1.55 -0.03 0.98; N -1.75 -0.21 -0.74; Si 1.24 -1.24 -1.20; H -1.75 -1.22 -0.94; B 0.84 0.21 2.20; N 0.61 1.59 2.42; N 1.65 -0.25 -2.57; Si -3.11 0.15 0.35; Si -2.24 0.50 -2.32; N 3.02 -1.02 -0.83; Si 3.19 -0.23 0.82; N 0.67 -0.90 3.18; N 1.06 -2.92 -1.45"}, "cell 3": {"from_its_crystal_eV": 0.45, "film's_bonds_changed": {"broken": {"Si–N": 2}, "made": {"Si–N": 1, "B–N": 1}}, "neighbours_Å": "N 1.93, N 1.98, N 2.03, Si 2.21", "cell's_moment_μB": 0, "lowest_empty_level": {"over_the_film's_valence_edge_eV": 2.03, "share_on_the_guest": 0.44}, "atoms_within_3.6_Å_of_the_guest_xyz": "N 0.89 1.45 0.92; N 1.13 -0.86 1.38; N -0.78 1.10 -1.52; Si -1.51 -1.43 -0.76; B 1.78 1.37 -0.25; B -0.23 -0.02 -2.32; B 1.22 0.52 1.94; Si -2.16 1.34 -0.47; N -2.80 -0.28 -0.52; N -0.92 -1.32 -2.47; Si 2.87 -0.91 0.79; N 1.57 2.34 -1.35; N 0.96 0.42 -3.00; N -1.92 2.47 0.86; C 3.17 0.74 -0.02; Si 0.52 -2.25 2.30; B 1.87 1.41 -2.41; H 2.22 -2.73 -0.50; B 1.44 2.62 2.01"}}}, "+1": {"mean_from_its_crystal_eV": {"r²SCAN": 0.56, "r²SCAN+rVV10": 0.51, "PBEsol": 0.59}, "mean_from_the_free_atom_eV": {"r²SCAN": -4.03, "r²SCAN+rVV10": -4.34, "PBEsol": -4.87, "HSE06": -3.43, "DD-PBE0": -3.42}, "r²SCAN_lowest_sites": {"cell 1": {"from_its_crystal_eV": -0.09, "the_same_in_VASP_6.6.1_eV": -0.07, "charge_correction_in_that_eV": 0.13, "film's_bonds_changed": {"broken": {"Si–N": 2, "B–C": 1}, "made": {"Si–N": 1, "B–N": 2, "C–N": 1}}, "neighbours_Å": "C 1.99, N 2.16, Si 2.30, Si 2.30", "guest's_Bader_charge_e": 0.03, "cell's_moment_μB": 1.0, "guest's_Hirshfeld_moment_μB": 0.45, "highest_filled_level": {"over_the_film's_valence_edge_eV": 0.84, "share_on_the_guest": 0.26}, "lowest_empty_level": {"over_the_film's_valence_edge_eV": 1.67, "share_on_the_guest": 0.32}, "atoms_within_3.6_Å_of_the_guest_xyz": "C 0.85 1.26 1.28; N -0.86 -1.81 -0.80; Si -1.63 1.13 -1.17; Si 1.70 0.23 -1.54; B -1.68 -1.83 0.36; N 1.62 -1.52 -1.65; Si -0.62 1.54 2.45; N 1.05 2.71 0.77; Si 2.71 0.94 1.10; Si 0.45 -2.72 -1.43; N 2.16 -2.05 1.08; B -1.30 -0.96 2.73; N 2.99 0.94 -0.59; N -1.00 2.73 -1.49; Si -0.42 3.26 0.04; Si -2.26 -1.55 -1.85; N -3.01 1.39 -0.04; C -2.15 0.07 -2.54; N -1.91 0.38 2.70; N -1.48 2.73 1.35; C -1.72 -2.24 1.87; B 1.10 -3.03 1.17; N -3.10 -1.52 -0.18"}, "cell 2": {"from_its_crystal_eV": 0.64, "film's_bonds_changed": {"broken": {"Si–C": 1, "Si–N": 3, "B–C": 2, "B–N": 2}, "made": {"Si–N": 2, "B–N": 5}}, "neighbours_Å": "C 2.05, N 2.12, B 2.14, C 2.15, N 2.26, B 2.29, Si 2.34", "guest's_Bader_charge_e": 0.55, "cell's_moment_μB": 1.0, "guest's_Hirshfeld_moment_μB": 0.81, "highest_filled_level": {"over_the_film's_valence_edge_eV": 0.92, "share_on_the_guest": 0.71}, "atoms_within_3.6_Å_of_the_guest_xyz": "C 1.90 -0.72 -0.31; N 0.37 -0.70 1.97; B 0.03 1.62 -1.40; C -1.18 1.72 -0.49; N 0.06 0.43 -2.22; B -0.66 -0.82 -2.04; Si 1.93 0.09 1.31; N -1.92 -0.76 -1.38; H 0.04 -0.14 2.76; Si -2.37 0.90 -1.51; N 0.45 -3.03 0.55; Si 1.96 -2.50 -0.21; H 1.49 2.49 1.32; Si -0.04 -2.41 2.12; N 1.00 2.65 -1.56; N 1.98 1.78 1.85; B 3.06 -0.48 -1.30; B -1.55 2.96 0.27; N 0.01 -1.76 -2.91; Si 1.11 -0.40 -3.25"}, "cell 3": {"from_its_crystal_eV": 1.13, "charge_correction_in_that_eV": 0.24, "film's_bonds_changed": "none", "neighbours_Å": "N 2.01, N 2.02, N 2.19, B 2.32", "guest's_Bader_charge_e": 0.69, "cell's_moment_μB": 1.0, "guest's_Hirshfeld_moment_μB": 0.97}}}, "+2": {"mean_from_its_crystal_eV": {"r²SCAN": 1.1, "r²SCAN+rVV10": 1.05, "PBEsol": 1.07}, "mean_from_the_free_atom_eV": {"r²SCAN": -3.49, "r²SCAN+rVV10": -3.79, "PBEsol": -4.39, "HSE06": -2.98, "DD-PBE0": -2.97}, "r²SCAN_lowest_sites": {"cell 1": {"from_its_crystal_eV": 0.42, "the_same_in_VASP_6.6.1_eV": 0.47, "charge_correction_in_that_eV": 0.74, "film's_bonds_changed": {"broken": {"Si–N": 2, "B–C": 1}, "made": {"Si–N": 1, "B–N": 2, "C–N": 1}}, "neighbours_Å": "C 1.92, N 2.19, Si 2.32, Si 2.37", "guest's_Bader_charge_e": 0.06, "cell's_moment_μB": 0, "lowest_empty_level": {"over_the_film's_valence_edge_eV": 0.77, "share_on_the_guest": 0.27}}, "cell 2": {"charge_correction_in_that_eV": 0.68, "film's_bonds_changed": {"broken": {"Si–C": 1, "Si–N": 4, "B–C": 2, "B–N": 2}, "made": {"Si–N": 3, "B–N": 5, "C–N": 1}}, "neighbours_Å": "N 1.84, N 1.90, Si 2.14", "guest's_Bader_charge_e": 0.1, "cell's_moment_μB": 0, "lowest_empty_level": {"over_the_film's_valence_edge_eV": 1.34, "share_on_the_guest": 0.36}}, "cell 3": {"from_its_crystal_eV": 1.93, "charge_correction_in_that_eV": 0.96, "film's_bonds_changed": "none", "neighbours_Å": "N 1.99, N 1.99, N 2.05, N 2.10", "guest's_Bader_charge_e": 1.06, "cell's_moment_μB": 2.0, "guest's_Hirshfeld_moment_μB": 1.54, "lowest_empty_level": {"over_the_film's_valence_edge_eV": 0.16, "share_on_the_guest": 0.72}, "atoms_within_3.6_Å_of_the_guest_xyz": "N -0.15 1.96 -0.30; N 0.16 -1.84 0.75; N 0.05 -1.08 -1.74; N -2.07 0.38 -0.05; B -1.50 1.51 -1.02; H 0.54 2.18 -1.01; B -2.05 0.51 1.46; Si -0.50 -2.48 -0.79; B 1.56 -2.36 0.57; N -1.30 0.85 -2.49; B -0.70 -0.38 -2.83; B 1.38 -1.71 -2.02; N -1.86 -0.70 2.25; C 2.37 -1.71 -0.77; Si -0.91 -2.15 2.08; H 1.42 1.84 2.45; Si 0.23 3.26 0.93; B 3.41 -0.47 -0.65"}}}}, "charges_with_no_value": {"+3": "In r²SCAN much of the spin lies in the film, away from the guest, in most or all of the cells."}, "doubts": ["Some of these results are doubtful; see the notes after them."], "notes_on_the_results": {"doubts": ["No lower charge than the stablest was tried.", "At charge −1 in cell 1, the guest binds to or undoes a flaw of the cell's own (C with 3 bonds, N with 4 bonds, Si with 3 bonds, Si with 5 bonds), which may hold some of the charge, and may be rarer in a real film.", "At charge −1 in cell 1, the film ends 0.18 eV lower in r²SCAN once the guest is taken out again, and that gain isn't counted.", "At charge −1 in cell 2, the guest binds to or undoes a flaw of the cell's own (N with 4 bonds), which may hold some of the charge, and may be rarer in a real film.", "At charge −1 in cell 2, a site that was lower only by the film's own settling was passed over.", "At charge −1 in cell 3, the guest binds to or undoes a flaw of the cell's own (N with 4 bonds), which may hold some of the charge, and may be rarer in a real film.", "At charge −1, the cells' sites rank quite differently in PBEsol than in r²SCAN, so the mean there is probably too high, and its levels unsure.", "At charge 0 in cell 1, the guest binds to or undoes a flaw of the cell's own (C with 3 bonds, N with 4 bonds, Si with 3 bonds, Si with 5 bonds), which may hold some of the charge, and may be rarer in a real film.", "At charge 0 in cell 2, the guest binds to or undoes a flaw of the cell's own (N with 2 bonds, N with 4 bonds), which may hold some of the charge, and may be rarer in a real film.", "At charge 0 in cell 2, the film ends 3.07 eV lower in r²SCAN once the guest is taken out again, and that gain isn't counted.", "At charge 0 in cell 3, the guest binds to or undoes a flaw of the cell's own (N with 4 bonds), which may hold some of the charge, and may be rarer in a real film.", "At charge +1 in cell 1, the guest binds to or undoes a flaw of the cell's own (B with 2 bonds, C with 3 bonds, Si with 3 bonds), which may hold some of the charge, and may be rarer in a real film.", "At charge +1 in cell 2, the guest binds to or undoes a flaw of the cell's own (N with 2 bonds, N with 4 bonds), which may hold some of the charge, and may be rarer in a real film.", "At charge +1 in cell 2, the film ends 3.07 eV lower in r²SCAN once the guest is taken out again, and that gain isn't counted.", "At charge +1, the cells' sites rank quite differently in PBEsol than in r²SCAN, so the mean there is probably too high, and its levels unsure.", "At charge +2 in cell 1, the guest binds to or undoes a flaw of the cell's own (B with 2 bonds, C with 3 bonds, Si with 3 bonds), which may hold some of the charge, and may be rarer in a real film.", "At charge +2 in cell 2, the guest binds to or undoes a flaw of the cell's own (N with 2 bonds, N with 4 bonds), which may hold some of the charge, and may be rarer in a real film.", "At charge +2 in cell 2, a site that was lower only by the film's own settling was passed over.", "At charge +2 in cell 2, the charge may only just stay at the guest, as it didn't in the search's first look, which can have been at another site.", "At charge +2 in cell 2, the film ends 2.09 eV lower in r²SCAN once the guest is taken out again, and that gain isn't counted.", "At charge +2, the cells' sites rank quite differently in PBEsol, HSE06 and DD-PBE0 than in r²SCAN, so the mean there is probably too high, and its levels unsure."]}, "run_times": ["relaxations with a learned potential, and not DFT, 30 runs (125 atoms): 5 to 33 s each on one shared H100.", "relaxations at each charge, in r²SCAN at the searches' cutoff, in our DFT code, 3 runs (125 atoms): 177 to 262 s each on one H100.", "relaxations at each charge, in r²SCAN at the searches' cutoff, in our DFT code, 7 runs (125 atoms): 111 to 1,719 s each on 4 vCPUs (AMD EPYC 9755).", "single points in r²SCAN, then r²SCAN+rVV10, then PBEsol, with the search for lower states, in our DFT code, 15 runs (124 to 125 atoms): 41 to 247 s each on 8 vCPUs (AMD EPYC, AMD EPYC 9755, Intel Xeon 6975P-C).", "single points in HSE06, then DD-PBE0, with the search for lower states, in our DFT code, 3 runs (124 atoms): 13 to 15 s each on one H200.", "relaxations of the film with the guest taken out, in r²SCAN at the searches' cutoff, in our DFT code, 8 runs (124 atoms): 90 to 439 s each on 4 vCPUs (AMD EPYC 9755, AMD EPYC 9845).", "single points in r²SCAN, with the search for lower states, in our DFT code, 8 runs (124 atoms): 49 to 245 s each on 8 vCPUs (AMD EPYC 9755).", "single points in HSE06, then DD-PBE0, with the search for lower states, in our DFT code, 12 runs (125 atoms): 26 to 63 s each on one H100.", "the free atom in r²SCAN, in our DFT code (1 atoms): 366 s on 8 vCPUs (AMD EPYC).", "the free atom in r²SCAN+rVV10, in our DFT code (1 atoms): 402 s on 8 vCPUs (AMD EPYC).", "the free atom in PBEsol, in our DFT code (1 atoms): 344 s on 8 vCPUs (AMD EPYC).", "the free atom in HSE06, in our DFT code (1 atoms): 171 s on 8 vCPUs (AMD EPYC).", "the free atom in DD-PBE0, in our DFT code (1 atoms): 1,091 s on 8 vCPUs (AMD EPYC).", "the guest's own crystal, relaxed in r²SCAN, in our DFT code (1 atoms): 9 s on 8 vCPUs (AMD EPYC).", "the guest's own crystal, relaxed in r²SCAN+rVV10, in our DFT code (1 atoms): 8 s on 8 vCPUs (AMD EPYC).", "the guest's own crystal, relaxed in PBEsol, in our DFT code (1 atoms): 8 s on 8 vCPUs (AMD EPYC)."]}